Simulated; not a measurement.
{"formula": "AgMg2GaS4", "space_group": "I-42m", "property": "point defect", "of": {"defect": "N on S's site"}, "method": {"name": "DD-RSH-CAM supercell at one k-point, with the atoms held where r²SCAN left them after a search in PBEsol, and corrected for its size", "program": "VASP 6.6.1, with our DFT code for the band gap and the permittivities, and pydefect 0.10.1 for the correction", "known_error": "Four deep acceptors' levels were 0.4 to 1.2 eV deeper than measured."}, "notes": ["Only the nearest neighbours are listed, so longer bonds may be left out.", "The remaining notes are on the crystal's structure and ground state.", "r²SCAN puts Cu's and Ag's filled d levels too high, so such a compound's gap is typically 0.6 to 1.1 eV too narrow, and can close."], "caution": "Some of these results are doubtful; see the notes after them.", "values": {"host_band_gap_eV": 4.11, "stable_charges": null, "transition_levels": [{"charges": "+2/0", "above_valence_band_eV": null, "below_conduction_band_eV": null}, {"charges": "0/-1", "above_valence_band_eV": 1.52, "below_conduction_band_eV": 2.59}]}, "structure": {"cell": {"a": 5.737, "c": 10.749}, "sites": [["Ag", "2a", 0, 0, 0], ["Mg", "4d", 0, 0.5, 0.25], ["Ga", "2b", 0, 0, 0.5], ["S", "8i", 0.2285, 0.2285, 0.3763]], "relaxed_in": "r²SCAN", "starting_structure": "a calculated one from the Alexandria database"}, "ground_state": {"method": "r²SCAN", "program": "our DFT code", "energy_above_hull_meV_per_atom": 12, "magnetic_order": "none"}, "notes_on_the_results": {"notes": ["Charges from +3 to −1 were calculated, in a supercell of 48 atoms whose images lie 10.5 Å apart. There, at one mean-value k-point, away from Γ, VASP relaxed 16 defect structures with PBEsol, and then, with r²SCAN, the best at each charge that the defect held. A relaxation stops, often at its first step in the second functional, once it is predicted to gain under 4 meV more in the first or 8 meV in the second, and that gain is counted. One that runs out of steps may have up to 50 meV left. The size correction (after Kumagai and Oba) uses a static permittivity of 7.3.", "VASP then ran DD-RSH-CAM on six of the defect's structures and on the perfect cell, with the atoms held. Those are the states that were stable in r²SCAN or might become so, and the hybrid hasn't tested any other charge. The valence-band top is the perfect cell's highest level, moved by r²SCAN's step from its k-point to the true top, and the gap of 4.1 eV is DD-RSH-CAM's by our DFT code. DD-RSH-CAM's share of exact exchange falls from 100% at short range to 21% at long range, which is the inverse of the crystal's electronic permittivity, and is half way between at 0.4 Å.", "At a charge of +1 it was run only without spin, between two states that have spin. So a lower state there may have been missed, and the level that skips it isn't settled.", "As the Fermi level rises through the gap, the defect's charge seems to go from +2 to 0, then −1. (+2/0) isn't settled, and came out 0.46 eV above the valence-band top and 3.65 eV below the conduction-band bottom. It takes more than one electron at once (negative U), and there the charge +1 lies 0.24 eV higher. (0/−1) lies 1.52 eV above the valence-band top and 2.59 eV below the conduction-band bottom.", "Counting from the valence-band top, the study from r²SCAN's energies, in HSE06's gap of 3.3 eV, has (0/−1) at 1.10 eV. That puts (0/−1) 2.16 eV below HSE06's conduction-band bottom. That study's energy at a charge of 0 isn't plain r²SCAN's, whose self-interaction tends to spread a carrier. The trapped hole's energy is taken from its orbital, as calculated in the same structure without that carrier.", "At a charge of −1, it has 1 Ga at 1.87 Å, 2 Mg at 2.02 Å and 1 Ag at 2.26 Å, where S had 1 Ga at 2.28 Å, 2 Mg at 2.45 Å and 1 Ag at 2.57 Å. At a charge of 0, with one unpaired electron and 67% of the atoms' spin on one N, it has 1 Ga at 1.91 Å, 2 Mg at 2.09 Å and 1 Ag at 2.25 Å, where S had 1 Ga at 2.28 Å, 2 Mg at 2.45 Å and 1 Ag at 2.57 Å. At a charge of +2, with one unpaired electron and 55% of the atoms' spin on one N, it has 1 S at 1.74 Å, 1 Ga at 1.95 Å, 1 Mg at 2.15 Å and 1 Ag at 2.37 Å, where S had 1 Ga at 2.28 Å, 2 Mg at 2.45 Å and 1 Ag at 2.57 Å (of which 1 Mg is now 4.39 Å away), and lies 1.2 Å off the site, and one S atom has moved 1.0 Å towards the defect's site.", "At a charge of +2, DD-RSH-CAM leaves a force of 1.5 eV/Å, net of any in the perfect cell, on an atom, so that state might gain up to some tenths of an eV by relaxing. With self-interaction taken out, the study in r²SCAN traps a hole 1.10 eV from the valence-band top, at a charge of 0. Methods can differ by half an eV or more on such a carrier, even on one structure.", "No starting structure put a second hole into the first one's distortion, so a state with two may lie lower than any here, which would deepen its level or add one."]}, "run_times": {"this_property": ["Our DFT code, r²SCAN DFPT permittivity and Born charges with their ground state (8 atoms, 5×5×5 k-mesh, further k-points of its own for the field's response): 34 s on 4 vCPUs (Intel Xeon 6975P-C).", "Our DFT code, RPA@r²SCAN dielectric matrix at one q-point with its ground state (8 atoms, 4 k-points, 738 empty bands, 150 eV screening cutoff): 12 s on 16 vCPUs (Intel Xeon).", "Our DFT code, DD-RSH-CAM single point (8 atoms, 75 k-points): 21 s on 16 vCPUs (AMD EPYC).", "Our DFT code, DD-RSH-CAM's screened stand-in single point with band energies (8 atoms, 75 k-points, bands at 1 k-point): 39 s on 16 vCPUs (AMD EPYC).", "Our DFT code, r²SCAN single point (8 atoms, 75 k-points): 8 s on 4 vCPUs (Intel Xeon Platinum 8488C).", "Our DFT code, HSE06 single point with band energies (8 atoms, 75 k-points, bands at 1 k-point): 30 s on 16 vCPUs (AMD EPYC).", "Our DFT code, r²SCAN single point with band energies (8 atoms, 5×5×5 k-mesh, bands at 4 k-points): 5 s on 4 vCPUs (Intel Xeon 6975P-C).", "Our DFT code, r²SCAN DFPT Γ-point phonons, permittivity and Born charges with their ground state (8 atoms, 5×5×5 k-mesh, further k-points of its own for the field's response): 43 s on 4 vCPUs (AMD EPYC 9R45).", "pydefect, finite-size charge corrections, 26 runs: 2 to 4 s each on 4 vCPUs, summing to 71 s.", "Its runs, timed or not, include those on the perfect crystal, and the semilocal search for the defect's structures."]}}